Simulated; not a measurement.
{"formula": "YbFe2Ge2", "space_group": "I4/mmm", "property": "Bader charges", "method": {"name": "r²SCAN, with Bader's analysis of the density", "program": "our DFT code", "known_error": "In our tests on over 100 crystals, our DFT code's and VASP's mean charges of an element differed by 0.01 e in the median, and by about 0.3 e at most, in perchlorates, where our DFT code's match a calculation with all the electrons."}, "notes": ["A Bader charge is not an oxidation state: in a salt it's usually smaller, and in an alloy it also counts how the atoms share the space.", "Our own script averages the atoms' charges, and gives any maximum of the density on a bond between two like atoms of a non-metal or metalloid to those atoms.", "Electrons between the atoms, as in an electride, count as an atom's unless the density has a maximum there.", "The values leave out spin–orbit coupling.", "The remaining notes are on the crystal's structure and ground state.", "r²SCAN binds trivalent Yb too weakly, by about 0.6 eV for each Yb atom beyond its usual error, and divalent YbCl₂ by 0.4, in our tests against measurement. It also puts Yb's filled 4f levels too high, which narrows the gap of a compound of divalent Yb or closes it. r²SCAN puts the magnetic metals Cr, Fe and Co too low in energy beside many of their compounds, so one that has been made can seem unstable, most of all where that element is among its competing phases.", "r²SCAN can give a metal moments that are too large, or that the real one lacks, and can choose the wrong order."], "caution": "The crystal's structure or ground state is in some doubt; see the notes after the results.", "structure": {"cell": {"a": 3.894, "c": 10.922}, "sites": [["Yb", "2a", 0, 0, 0], ["Fe", "4d", 0, 0.5, 0.25], ["Ge", "4e", 0, 0, 0.3859]], "relaxed_in": "r²SCAN", "starting_structure": "a calculated one from the Materials Project"}, "values": {"mean_charges_e": {"Yb": 1.44, "Fe": 0.19, "Ge": -0.91}, "mean_basin_volumes_Å3": {"Yb": 15.4, "Fe": 13.6, "Ge": 20.1}}, "ground_state": {"method": "r²SCAN", "program": "our DFT code", "energy_above_hull_meV_per_atom": 2, "magnetic_order": "ferromagnetic"}, "notes_on_the_results": {"notes": ["The remaining notes are on the crystal's structure and ground state.", "Spin–orbit coupling takes the ground state's density of states at the Fermi level from 0.94 to 1.44 per eV per atom. So large a change may come from a sharp peak, and is then unreliable."]}, "run_times": {"this_property": ["Our DFT code, r²SCAN single point with Bader charges (5 atoms, 2,304 k-points, spin-polarised): 2.3 min on 4 vCPUs (AMD EPYC)."]}}